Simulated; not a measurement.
{"formula": "Sr2CoN", "space_group": "P4/mmm", "property": "magnetic ground state among collinear orders", "method": {"name": "r²SCAN+rVV10", "program": "dft", "known_error": "On metals of V to Ni other than oxides and halides in our tests, it told rightly whether a magnet has a net moment or is an antiferromagnet in 82 of 96, made strong magnets' net moments 14% too large on average, and gave moments to 13 of 22 that have no magnetic order. Its competing phases and elements may have used any of our builds. Put on one zero, their energies agreed within 0.13 meV per atom in nine of ten, but about one magnetic run in fifty ended in another state."}, "notes": ["The moments are spins alone, and a site's is that within a sphere whose radius is about 0.4 of its atom's shortest bond.", "Plain r²SCAN's moments in the antiferromagnetic metals that we tested were about right where the measured ones are large, but 1 to 2 μB too high where those are about 2 μB or less. Plain r²SCAN also gives moments, small or large, to many metals that have no magnetic order.", "Without a U, r²SCAN+rVV10 may turn an insulating nitride with moments into a metal: in our tests HSE06 opened a gap of over 0.3 eV in 12 of 40 such metals.", "r²SCAN puts the magnetic metals Cr, Fe and Co too low in energy beside many of their compounds, so this crystal's energy above the hull may be too high."], "caution": "Some of these results are doubtful; see the notes after them.", "structure": {"cell": {"a": 5.308, "c": 3.552}, "sites": [["Sr", "2e", 0, 0.5, 0.5], ["Co", "1a", 0, 0, 0], ["N", "1b", 0, 0, 0.5]], "relaxed_in": "r²SCAN+rVV10", "starting_structure": "a calculated one from the Alexandria database"}, "values": {"magnetic_order": "antiferromagnetic", "kind_of_order_is_decided_in_this_method": true, "net_moment_μB_per_formula_unit": 0.0, "site_moments_μB": {"Co": [1.2, -1.2]}, "list_of_orders": [{"order": "the ground state's order (spins opposed in all of the Co–Co pairs at 3.51 Å and half at 5.29 Å)", "energy_meV_per_magnetic_atom": -115}, {"order": "spins opposed in all of the Co–Co pairs at 3.51 Å and 3/4 at 5.29 Å", "energy_meV_per_magnetic_atom": -111}, {"order": "spins opposed in all of the Co–Co pairs at 3.51 Å and all at 5.29 Å", "energy_meV_per_magnetic_atom": -108}, {"order": "spins opposed in all of the Co–Co pairs at 3.51 Å and none at 5.29 Å", "energy_meV_per_magnetic_atom": -99}, {"order": "parallel spins (no moment on Co)", "energy_meV_per_magnetic_atom": 0}]}, "ground_state": {"method": "r²SCAN+rVV10", "program": "dft", "energy_above_hull_meV_per_atom": 103}, "notes_on_the_results": {"notes": ["By their coarse meshes of k-points, the list's energies can be several meV off.", "Spins are opposed in all of the Co–Co pairs at 3.55 Å. The spins form alternating (101) layers, 3.0 Å apart. The pairs that N bridges at over 140° are Co–N–Co at 3.55 Å (180°), all opposed.", "This is the lowest state found from ten collinear starts. The list's distances and energies, per Co, are from rougher runs with fewer k-points, on the structure relaxed from parallel spins. With the two compared states relaxed and with the full k-points, this state lies 120 meV per Co below the state without moments. The list leaves out further states, from −28 up."]}}